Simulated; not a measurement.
{"formula": "MgMnBr4", "space_group": "P2/m", "property": "electric field gradients and quadrupole couplings", "method": {"name": "r²SCAN+U+rVV10 (U = 1.7 eV on Mn)", "program": "dft", "known_error": "In our tests on 74 crystals, none a known magnet or with a U, 83 quadrupole couplings lay typically 10% from the measured ones, but small ones can be far off, and in four salts with nearly degenerate d orbitals Fe's Mössbauer splittings were mostly 1.6 to 3 times too large."}, "notes": ["The gradients are for atoms at rest. Vzz is the tensor's principal value of largest size. A coupling is the size of eQVzz/h, for the isotope's tabulated quadrupole moment Q (Stone, IAEA, INDC(NDS)-0833, 2021). A site's number counts its element's sites in the structure's order.", "The gradients are those of the magnetic state, whose order, uneven filling of the orbitals or slight distortion can give a site a gradient or an asymmetry that the structure's symmetry forbids. Where it makes a site's atoms differ, the largest is given. An NQR line leaves out the hyperfine field of that order, which would split it.", "The remaining notes are on the crystal's structure and ground state.", "In our tests on five chlorides and bromides, the gap in r²SCAN with a U was up to 1.5 eV too narrow.", "r²SCAN+U+rVV10 can choose the wrong magnetic order, or give one to a crystal that really has none."], "values": {"sites": {"Mg": {"Vzz_1e21_V_per_m2": 0.098, "asymmetry": 0.57, "isotope": "25Mg", "quadrupole_coupling_size_MHz": 0.471, "highest_NQR_line_MHz": 0.134}, "Mn": {"Vzz_1e21_V_per_m2": 0.37, "asymmetry": 0.38, "isotope": "55Mn", "quadrupole_coupling_size_MHz": 2.94, "highest_NQR_line_MHz": 0.857}, "Br1": {"Vzz_1e21_V_per_m2": -3.41, "asymmetry": 0.25, "Vzz_axis": "at 40° to its shortest bond (to Mg)", "isotope": "79Br", "quadrupole_coupling_size_MHz": 25.5, "highest_NQR_line_MHz": 12.9}, "Br2": {"Vzz_1e21_V_per_m2": -3.73, "asymmetry": 0.37, "Vzz_axis": "at 51° to its shortest bond (to Mg)", "isotope": "79Br", "quadrupole_coupling_size_MHz": 27.8, "highest_NQR_line_MHz": 14.2}}}, "structure": {"cell": {"a": 6.66, "b": 3.844, "c": 6.255, "beta": 90}, "sites": [["Mg", "1a", 0, 0, 0], ["Mn", "1e", 0.5, 0.5, 0], ["Br", "2m", 0.3311, 0, 0.242], ["Br", "2n", 0.1643, 0.5, 0.7596]], "relaxed_in": "r²SCAN+U+rVV10 (U = 1.7 eV on Mn)", "starting_structure": "a calculated one from the Alexandria database"}, "ground_state": {"method": "r²SCAN+U+rVV10", "program": "dft", "energy_above_hull_meV_per_atom": 0, "magnetic_order": "antiferromagnetic"}, "notes_on_the_results": {"notes": ["By Löwdin's projections, Br1's p orbital along the axis of Vzz holds 1.89 electrons, and the two across it 1.86 each on average; Br2's p orbital along the axis of Vzz holds 1.91 electrons, and the two across it 1.88 each on average. These counts move charge from anions to cations, so they compare only between sites with like neighbours, and to about 0.03 electron. In our tests an imbalance of under 0.2 electron followed the gradient poorly."]}, "run_times": {"this_property": ["r²SCAN+U+rVV10 single point with electric field gradients (12 atoms, 112 k-points, spin-polarised): 30 s on 16 vCPUs (Intel Xeon).", "r²SCAN+U+rVV10 single point (12 atoms, 112 k-points, spin-polarised): 58 s on 16 vCPUs (Intel Xeon).", "Together these used 23 vCPU-minutes."]}}